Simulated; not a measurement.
{"formula": "C28H20Cl8N4O10", "space_group": "P-1", "property": "Bader charges", "method": {"name": "r²SCAN+rVV10, with Bader's analysis of the density", "program": "our DFT code", "known_error": "In our tests on over 100 crystals, our DFT code's and VASP's mean charges of an element differed by 0.01 e in the median, and by about 0.3 e at most, in perchlorates, where our DFT code's match a calculation with all the electrons."}, "notes": ["Sites are numbered by element in the order of the structure's list, and are given only where an element's atoms differ by 0.05 e or more.", "A Bader charge is not an oxidation state: in a salt it's usually smaller, and in an alloy it also counts how the atoms share the space.", "Our own script averages the atoms' charges, and gives any maximum of the density on a bond between two like atoms of a non-metal or metalloid to those atoms."], "caution": "The crystal's structure or ground state is in some doubt; see the notes after the results.", "structure": {"cell": {"a": 7.14, "b": 9.605, "c": 13.744, "alpha": 69.58, "beta": 86.39, "gamma": 66.98}, "sites": [["C", "2i", 0.0179, 0.0449, 0.2003], ["C", "2i", 0.009, 0.7973, 0.8632], ["C", "2i", 0.0481, 0.9852, 0.7003], ["C", "2i", 0.1009, 0.6697, 0.8268], ["C", "2i", 0.1437, 0.3753, 0.4732], ["C", "2i", 0.1451, 0.5427, 0.438], ["C", "2i", 0.1418, 0.8546, 0.6674], ["C", "2i", 0.1688, 0.6974, 0.7282], ["C", "2i", 0.399, 0.1204, 0.3005], ["C", "2i", 0.409, 0.991, 0.8568], ["C", "2i", 0.419, 0.2287, 0.2061], ["C", "2i", 0.4323, 0.0955, 0.7621], ["C", "2i", 0.4707, 0.9573, 0.3167], ["C", "2i", 0.4866, 0.827, 0.8733], ["H", "2i", 0.0333, 0.1058, 0.6509], ["H", "2i", 0.054, 0.3671, 0.4146], ["H", "2i", 0.1203, 0.5486, 0.8766], ["H", "2i", 0.2024, 0.5733, 0.3612], ["H", "2i", 0.2417, 0.5492, 0.4939], ["H", "2i", 0.2442, 0.5988, 0.6998], ["H", "2i", 0.2992, 0.2842, 0.4841], ["H", "2i", 0.3226, 0.1648, 0.3606], ["H", "2i", 0.3344, 0.0358, 0.9171], ["H", "2i", 0.4489, 0.8733, 0.3883], ["O", "2i", 0.0581, 0.3394, 0.5708], ["O", "2i", 0.196, 0.0226, 0.5116], ["O", "2i", 0.2335, 0.3181, 0.8044], ["O", "2i", 0.3186, 0.7655, 0.5401], ["O", "2i", 0.4229, 0.3512, 0.6758], ["N", "2i", 0.2234, 0.8829, 0.5659], ["N", "2i", 0.3573, 0.2672, 0.7461], ["Cl", "2i", 0.0677, 0.2434, 0.0129], ["Cl", "2i", 0.1271, 0.8876, 0.1546], ["Cl", "2i", 0.32, 0.431, 0.1883], ["Cl", "2i", 0.4694, 0.6945, 0.9921]], "relaxed_in": "r²SCAN+rVV10", "starting_structure": "a measured one from the Crystallography Open Database"}, "values": {"mean_charges_e": {"C": 0.15, "H": 0.1, "O": -0.61, "N": 0.37, "Cl": -0.19}, "charges_of_unlike_sites_e": {"C1": 0.1, "C2": 0.09, "C3": 0.05, "C4": 0.04, "C5": 0.5, "C6": 0.48, "C7": 0.23, "C8": 0.02, "C9": 0.03, "C10": 0.06, "C11": 0.09, "C12": 0.24, "C13": 0.03, "C14": 0.12, "H1": 0.19, "H2": 0.02, "H3": 0.12, "H4": 0.05, "H5": 0.05, "H6": 0.16, "H7": 0.04, "H8": 0.12, "H9": 0.14, "H10": 0.15, "O1": -1.11, "O2": -0.5, "O3": -0.5, "O4": -0.48, "O5": -0.47}, "mean_basin_volumes_Å3": {"C": 9.4, "H": 6.1, "O": 16.0, "N": 7.0, "Cl": 29.1}}, "ground_state": {"method": "r²SCAN+rVV10", "program": "our DFT code", "energy_above_hull_meV_per_atom": 459, "magnetic_order": "none"}, "notes_on_the_results": {"notes": ["The remaining notes are on the crystal's structure and ground state.", "In our tests on crystals of molecules, so narrow a gap in r²SCAN+rVV10 was typically 25 to 40% narrower than HSE06's, which may itself be too narrow."]}, "run_times": {"this_property": ["Our DFT code, r²SCAN+rVV10 single point with Bader charges (70 atoms, 60 k-points): 94 s on 16 vCPUs (Intel Xeon)."]}}